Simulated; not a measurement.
{"formula": "Cs2DyCl5", "space_group": "Pnma", "property": "surface energy and band edges", "of": {"face": "(1 0 0)", "termination": "2 Cl, with Cs at 0.12 Å, Cl at 0.44 Å, Dy at 1.48 Å and Cs at 2.93 Å beneath it as cut"}, "method": {"name": "r²SCAN+rVV10 on a slab, with HSE06 for the band edges that are marked so", "program": "our DFT code", "known_error": "In our tests on ten faces, ionisation energies were on average 0.4 eV off in HSE06 and 0.8 in r²SCAN, and up to 1.1 and 1.7 too low (MgO), and seven faces' affinities 0.3 and 0.4 eV off on average, and up to 0.9 and 1.2; the surface energy is untested."}, "notes": ["The band edges are the crystal's own, and leave out the face's states in the gap.", "The cut isn't flat, but goes round some atoms.", "The cut breaks 14.3 Cs–Cl (3.43 to 3.66 Å) bonds per nm², for the two new faces together.", "The band edges leave out the 4f levels of Dy, which may really lie in the gap and set the ionisation energy or the affinity.", "The slab is bare and stoichiometric. A learned potential (PET-OMat) chose its cut and starting positions, from which r²SCAN+rVV10 relaxed it, with its middle held. A reconstruction may have been missed.", "The remaining notes are on the crystal's structure and ground state.", "Dy is calculated as trivalent, with its 4f electrons held in the core, so their moment and levels are left out. Its PAW file is pslibrary's, regenerated with an added f projector that was set by agreement with VASP.", "The gap in r²SCAN+rVV10 is usually too narrow, but the 4f levels that are left out, above all Pr's and Tb's, can really lie inside a wide gap, and make the real one narrower still."], "caution": "Some of these results are doubtful; see the notes after them.", "values": {"surface_energy_J_per_m2": 0.22, "ionisation_energy_eV": 7.32, "electron_affinity_eV": 2.04, "ionisation_energy_hse06_eV": 7.89, "electron_affinity_hse06_eV": 1.74, "gap_at_face_eV": 5.01, "filled_surface_states_above_valence_top_eV": 0.27, "tensile_surface_stress_averaged_over_directions_N_per_m": 0.0, "outer_atoms_move_out_from_slab_middle_A": {"Cl": -0.1}}, "structure": {"cell": {"a": 9.359, "b": 7.399, "c": 15.139}, "sites": [["Cs", "4c", 0.029, 0.25, 0.2087], ["Cs", "4c", 0.3299, 0.25, 0.9157], ["Dy", "4c", 0.3162, 0.25, 0.5668], ["Cl", "4a", 0, 0, 0], ["Cl", "4c", 0.205, 0.25, 0.4075], ["Cl", "4c", 0.4837, 0.25, 0.7029], ["Cl", "8d", 0.1577, 0.5093, 0.6204]], "relaxed_in": "r²SCAN+rVV10", "starting_structure": "a measured one from the Crystallography Open Database", "slab": {"atoms": 96, "thickness_A": 28.1, "surface_cell": {"a": 7.4, "b": 15.14, "gamma": 90.0}}}, "ground_state": {"method": "r²SCAN+rVV10", "program": "our DFT code", "energy_above_hull_meV_per_atom": 0, "magnetic_order_without_4f_moments": "none"}, "notes_on_the_results": {"notes": ["Another cut of this face, which the learned potential puts about as low or lower, wasn't calculated to the end or failed a check."]}, "run_times": {"this_property": ["The learned potential PET-OMat, first guess at the structure, which DFT may not use (32 atoms): 11 s on 4 vCPUs (Intel Xeon).", "The learned potential PET-OMat, screening and relaxations of candidate slabs, 3 runs (at most 128 atoms): from 1.9 min (1 face) to 10 min (13 faces) on 16 vCPUs (AMD EPYC), summing to 16 min.", "Our DFT code, r²SCAN+rVV10 relaxation in a fixed cell, 6 runs (cell with vacuum): from 57 s (32 atoms, 6 k-points, 5 steps) to 3.5 min (96 atoms, 6 k-points, 5 steps) on 16 vCPUs (Intel Xeon), summing to 11 min.", "Our DFT code, r²SCAN+rVV10 single point, 10 runs: from 12 s (32 atoms, 18 k-points) to 2.6 min (96 atoms, 6 k-points, cell with vacuum) on 16 vCPUs, summing to 7.5 min.", "Our DFT code, r²SCAN+rVV10 single point (32 atoms, 4 k-points, cell with vacuum): 51 s on 4 vCPUs (Intel Xeon).", "Our DFT code, r²SCAN+rVV10 single point with band energies, 2 runs (bands at 14 k-points, cell with vacuum): 3.2 min (64 atoms, 9 k-points) and 6.2 min (96 atoms, 6 k-points) on 16 vCPUs (Intel Xeon).", "Our DFT code, r²SCAN+rVV10 single point with band energies (32 atoms, 8 k-points, bands at 1 k-point): 56 s on 4 vCPUs (Intel Xeon).", "Our DFT code, HSE06 single point with band energies (32 atoms, 4 k-points, bands at 2 k-points): 3.0 min on 32 vCPUs (Intel Xeon).", "Our DFT code, HSE06 single point (32 atoms, 4 k-points, cell with vacuum): 6.9 min on 16 vCPUs (Intel Xeon).", "Our DFT code, HSE06 single point (64 atoms, 2 k-points, cell with vacuum): 15 min on 32 vCPUs (Intel Xeon).", "Together these used 23 vCPU-hours.", "These runs were for 4 cuts of its faces together."]}}